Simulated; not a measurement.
{"step": "H in the O vacancy + H on a nearby anion → the vacancy + H₂, in a cell of charge +2", "site": "a vacancy of O", "place": "1.1 Å into the amorphous Al₂O₃ from interface 1, the Ga face, (0001), of GaN under Al₂O₃", "stack": "Al₂O₃ on GaN(0001)", "series": ["the reactions of one O vacancy (at O154, a vacancy of O) in a stack of Al₂O₃ on GaN(0001), by the reagent", "the step H in the O vacancy + H on a nearby anion → the vacancy + H₂, in a cell of charge +2, at the O vacancy of amorphous Al₂O₃ in a stack of Al₂O₃ on GaN(0001), by its depth at interface 1, the Ga face, (0001), of GaN under Al₂O₃"], "model": "The clean cell has 285 atoms and is 11.5 × 11.5 Å in the plane. It repeats 13 Å of GaN and 11 Å of amorphous Al₂O₃, with no vacuum. The cell is a periodic stack of 13 Å of GaN(0001), at its own r²SCAN lattice in the plane, and 11 Å of amorphous Al₂O₃, of about 3.2 g/cm³. The channel's two faces have 14 Ga–O, 12 N–Al, 3 N–H and 1 Ga–H bonds. The film has just enough oxygen to close every shell. The learned potentials NEP89 and PET-MAD melted the film and cooled it over about 110 ps, with restraints that kept the faces' chosen bonds, the layers and a small dipole, and hindered its crystallising. It was chosen from several such quenches for a clean gap and a weak field in the channel, in r²SCAN. r²SCAN made and undid 24 defects in it, to let it settle, and relaxed its atoms and its period. A real interface has many local structures, and this is only one model. The disorder of so small a cell leaves a built-in field of about 0.9 V/nm in the film, in HSE06, which shifts its levels with depth. The Al₂O₃ has partly ordered, following the crystal, with its O in five planes, so it is no true glass, though its band edges are taken as the glass's.", "method": "Plane-wave PAW DFT in our DFT code, with waves that fade out about a cutoff of 510 eV and end at 561, the one k-point (¼, ¼, ¼) and 0.01 eV of Gaussian smearing. A model of springs sketched routes for this step, with its possible partners and the sides from which they meet. A learned potential followed those, and proposed 4 routes. The meta-GGA r²SCAN took a single point at each one's top, and relaxed the ends of each, with all atoms free in a fixed lattice. It ran a climbing-image nudged elastic band of five inner images on 1 of them. The screened hybrid HSE06 then relaxed that route's ends and band again. The values in the double range-separated hybrid HISS are single points on HSE06's structures. A charge's periodic images are removed by this study's own solution of Komsa and Pasquarello's model for layered dielectrics. A band edge is the bulk's in the same functional, lined up by the potential in its layer. Every functional's start, top and end were solved with a search for lower electronic states. This is one step at one site of one model, and another mechanism can be lower. The energies have no vibrations, tunnelling or temperature.", "known_errors": "Against 10 measured activation energies of H₂'s reaction with dangling bonds and of the H's loss, with zero-point terms, HSE06 was 0.35 eV off on average (16% of their size). That missed our marks, but beat predicting no change between like cases. The others' mean misses were: HISS 0.36 eV (17%), r²SCAN 0.39 eV (18%). At the Si and Ge of a channel, its barriers counted from H₂ in the gas were on average 0.33 eV too low (21%), and its energies to free an H atom 0.48 eV too high (18%). Some of the measured barriers count from H₂ dissolved in the oxide, which could move that first error by 0.1 eV (6%) either way. Those are all in Si, SiGe, SiC or SiO₂, and no other material's, passivant's or step's energy was checked. In 162 cases drawn at random, a wider search from another seed found a top over 0.1 eV lower in r²SCAN for 11, by up to 1.05 eV (65% of its barrier). In 124 cases, VASP's r²SCAN barrier on the same structures differed by 0.01 eV on average (0.9%).", "conventions": "The reaction energy is the end's less the start's. Each is this route's own local minimum, with the reactants or the products side by side, and their lowest form can lie well under it. Atoms keep their numbers in the clean stack, but for added ones and the site's own H, which follow those, and z runs across the layers. Each near atom is given in one periodic image, so a bond may cross the cell's edge. An IAO charge is an atom's charge in our DFT code's intrinsic atomic orbitals. This thin cell's gap is wider than the bulk's, so it can hold a carrier on atoms that it would leave in a thick layer.", "bonds_in_HSE06": {"broken": ["Ga139–H286", "O151–H287"], "formed": ["H286–H287"]}, "barrier_eV": {"HSE06": 0.64, "HISS": 0.73, "r²SCAN": 0.55}, "reverse_barrier_eV": {"HSE06": 0.38, "HISS": 0.41, "r²SCAN": 0.37}, "reaction_energy_eV": {"HSE06": 0.27, "HISS": 0.32, "r²SCAN": 0.18}, "agreement_of_the_functionals": {"spread_of_the_barrier": "0.18 eV, or 28% of HSE06's barrier", "all_give_the_reaction_energy_one_sign": true}, "paths": {"HSE06": {"distance_along_it_angstrom": [0.0, 0.45, 0.93, 1.45, 2.13, 2.61, 3.15], "uncorrected_energy_eV": [0.0, 0.12, 0.65, 0.5, 0.38, 0.32, 0.29], "lengths_angstrom": {"Ga139–H286": [1.62, 1.63, 1.82, 2.09, 2.36, 2.5, 2.66], "O151–H287": [0.97, 1.01, 1.45, 1.91, 2.36, 2.67, 2.87], "Al275–H286": [2.45, 2.64, 2.59, 2.68, 2.73, 2.65, 2.54], "Al276–H286": [3.84, 3.9, 3.93, 3.64, 3.25, 3.11, 3.03], "H286–H287": [1.63, 1.34, 0.88, 0.77, 0.75, 0.75, 0.75]}}, "r²SCAN": {"distance_along_it_angstrom": [0.0, 0.48, 0.93, 1.51, 2.11, 2.98, 3.22], "uncorrected_energy_eV": [0.0, 0.14, 0.56, 0.41, 0.3, 0.2, 0.2], "lengths_angstrom": {"Ga139–H286": [1.61, 1.63, 1.82, 2.12, 2.35, 2.63, 2.68], "O151–H287": [0.98, 1.03, 1.46, 1.96, 2.36, 2.91, 2.91], "Al275–H286": [2.46, 2.63, 2.59, 2.69, 2.73, 2.63, 2.57], "Al276–H286": [3.83, 3.9, 3.92, 3.58, 3.25, 2.98, 2.98], "H286–H287": [1.63, 1.3, 0.88, 0.77, 0.75, 0.75, 0.75]}}}, "hydrogen's_vibrations_in_r²SCAN": {"moving_atoms_with_all_others_held": ["H286", "H287"], "harmonic_modes_per_cm": {"start": [645, 792, 924, 1038, 1674, 3330], "top": ["464i", 454, 1045, 1196, 1464, 2435], "end": [229, 308, 375, 467, 579, 4242]}, "zero_point_energy_to_add_eV": {"barrier": {"H": -0.112, "D": -0.079}, "reverse_barrier": {"H": 0.025, "D": 0.017}, "reaction_energy": {"H": -0.137, "D": -0.097}}}, "rates": {"about": "Estimates as (kT/h) exp(−barrier/kT), with any zero-point term above, and with no entropy or tunnelling. They are for atoms that already lie as at that end, so the supply of a reactant isn't in them. A barrier under 0.15 eV has none, nor has a path with no top between its ends, or an end that is held or that lies over a dip. The isotope ratio is from the harmonic partition functions of the modes above. An error of 0.1 eV is a factor of 18 at 125 °C, and of 6 at 400 °C.", "forward at 125 °C": {"log10_per_second": {"HSE06": 6.2, "HISS": 5.1, "r²SCAN": 7.4}, "spread_in_decades": 2.3, "rate_over_that_with_D_for_every_moving_H": 2.7}, "forward at 400 °C": {"log10_per_second": {"HSE06": 9.2, "HISS": 8.5, "r²SCAN": 9.9}, "spread_in_decades": 1.4, "rate_over_that_with_D_for_every_moving_H": 2.0}, "reverse at 125 °C": {"log10_per_second": {"HSE06": 7.8, "HISS": 7.4, "r²SCAN": 7.9}, "spread_in_decades": 0.5, "rate_over_that_with_D_for_every_moving_H": 1.6}, "reverse at 400 °C": {"log10_per_second": {"HSE06": 10.1, "HISS": 9.9, "r²SCAN": 10.2}, "spread_in_decades": 0.3, "rate_over_that_with_D_for_every_moving_H": 1.7}}, "electrons_in_HSE06": {"gap of GaN, eV": 3.21, "start": {"iao_charges": {"H286": -0.18, "H287": 0.36, "Al276": 1.35, "Ga139": 0.69, "Al275": 1.32, "O151": -0.69}}, "top": {"iao_charges": {"H286": -0.07, "H287": 0.18, "Al276": 1.35, "Ga139": 0.84, "Al275": 1.33, "O151": -0.8}}, "end": {"iao_charges": {"H286": 0.02, "H287": 0.06, "Al276": 1.34, "Ga139": 0.93, "Al275": 1.31, "O151": -0.84}, "localised orbitals over the valence edge of GaN": [{"eV": 4.32, "spin": "both", "filling": 0.0, "largest_shares": {"Ga139": 0.17, "H287": 0.05, "N124": 0.04, "H286": 0.04}}]}}, "ends_in_HSE06": {"start": [{"atom": "H286", "bonds_angstrom": {"Ga139": 1.62}}, {"atom": "H287", "bonds_angstrom": {"O151": 0.975}}, {"atom": "Al276", "bonds_angstrom": {"O153": 1.703, "O234": 1.707, "O206": 1.747, "O181": 1.8}, "bond_angles_degrees": [95.6, 100.1, 110.9, 113.6, 117.1, 117.6]}, {"atom": "Ga139", "bonds_angstrom": {"H286": 1.62, "N124": 1.928, "N134": 1.932, "N125": 1.996}, "bond_angles_degrees": [105.6, 108.3, 109.0, 109.2, 110.6, 113.9]}, {"atom": "Al275", "bonds_angstrom": {"O176": 1.804, "O165": 1.876, "O267": 1.889, "O197": 1.929, "O151": 2.068}}, {"atom": "O151", "bonds_angstrom": {"H287": 0.975, "Al230": 1.971, "Al275": 2.068, "Ga136": 2.124}, "bond_angles_degrees": [89.5, 91.3, 93.6, 99.7, 129.2, 136.2]}], "end": [{"atom": "H286", "bonds_angstrom": {"H287": 0.754}}, {"atom": "H287", "bonds_angstrom": {"H286": 0.754}}, {"atom": "Al276", "bonds_angstrom": {"O153": 1.704, "O234": 1.707, "O206": 1.747, "O181": 1.79}, "bond_angles_degrees": [96.1, 100.9, 110.8, 113.0, 116.3, 118.2]}, {"atom": "Ga139", "bonds_angstrom": {"N134": 1.88, "N125": 1.883, "N124": 1.889}, "bond_angles_degrees": [117.3, 118.1, 118.9]}, {"atom": "Al275", "bonds_angstrom": {"O176": 1.807, "O165": 1.871, "O151": 1.878, "O197": 1.953, "O267": 2.0}}, {"atom": "O151", "bonds_angstrom": {"Al275": 1.878, "Al230": 1.899, "Ga136": 1.928}, "bond_angles_degrees": [95.4, 125.7, 137.3]}]}, "near_atoms_in_HSE06_angstrom": {"start": {"H287": [-0.05, 0.66, -0.1], "H286": [-0.01, -0.96, 0.02], "O151": [-0.53, 1.43, 0.26], "Ga139": [-0.03, -0.95, -1.6], "Al275": [-1.5, 0.18, 1.59], "N125": [0.44, 0.89, -2.22], "O197": [0.16, 0.54, 2.5], "Al230": [0.78, 2.04, 1.6], "Ga136": [-0.9, 2.17, -1.7], "O165": [-2.76, -0.13, 0.23], "O158": [2.23, 1.65, 0.39], "Ga143": [2.19, 1.46, -1.56], "N134": [-1.8, -1.38, -2.22], "N124": [1.32, -2.21, -2.15], "O267": [-2.23, -1.36, 2.41], "O225": [-0.65, 3.26, 1.86], "O176": [-2.54, 1.3, 2.55], "O164": [-2.72, -2.93, 0.43], "Al211": [-3.7, -1.47, 0.94], "O206": [2.15, -3.26, 2.13], "O234": [-0.64, -3.69, 2.44], "Al186": [-2.26, 3.03, 2.57], "Al276": [0.8, -4.3, 1.75], "Ga119": [-1.81, -1.35, -4.18], "O153": [0.63, -4.79, 0.13], "N94": [-0.03, -0.85, -4.79], "Ga109": [1.3, -2.13, -4.16], "Al196": [-0.36, 4.83, 0.93], "Al174": [2.06, -2.57, 3.79], "Al204": [-4.02, 0.59, 3.2], "Al209": [-0.57, -3.74, 4.23], "O181": [0.37, 5.51, 2.44]}, "top, those over 0.1 Å from the start": {"H287": [0.0, 0.0, 0.0], "H286": [0.21, -0.86, -0.01], "O151": [-0.55, 1.32, 0.26], "Ga139": [0.0, -0.89, -1.82], "Ga136": [-0.89, 2.1, -1.55]}, "end, those over 0.1 Å from the start": {"H287": [0.36, -1.32, 0.67], "H286": [-0.26, -1.75, 0.56], "Ga139": [-0.02, -0.86, -1.93], "Al275": [-1.49, 0.28, 1.49], "Al230": [0.73, 1.98, 1.49], "Ga136": [-0.9, 2.1, -1.5]}}, "run_times": ["r²SCAN relaxation in our DFT code (285 atoms): 92 s on 16 vCPUs (AMD EPYC).", "r²SCAN single point with a search for lower states in our DFT code, 4 runs (285 to 286 atoms): 141 to 276 s each on 16 vCPUs (AMD EPYC, AMD EPYC 9755, Intel Xeon).", "sketches of the reaction's routes from a model of springs: 6 s on 2 vCPUs (AMD EPYC).", "searches for saddles and their ends with a learned potential, and not DFT (286 atoms): 44 s on one shared H100.", "r²SCAN single point in our DFT code, 4 runs (286 atoms): 45 to 247 s each on 16 vCPUs (AMD EPYC, Intel Xeon).", "r²SCAN relaxation of a reaction's end in our DFT code, 8 runs (286 atoms): 135 to 736 s each on 16 vCPUs (AMD EPYC, AMD EPYC 9755, Intel Xeon).", "r²SCAN elastic band in our DFT code (286 atoms): 1,426 s on 16 vCPUs (Intel Xeon).", "HSE06 relaxation in our DFT code (285 atoms): 342 s on 16 vCPUs (AMD EPYC).", "HSE06 single point with a search for lower states in our DFT code, 4 runs (285 to 286 atoms): 611 to 1,100 s each on 32 vCPUs (AMD EPYC, Intel Xeon).", "HSE06 relaxation of a reaction's end in our DFT code, 2 runs (286 atoms): 270 to 673 s each on 16 vCPUs (AMD EPYC, Intel Xeon).", "HSE06 elastic band in our DFT code (286 atoms): 3,703 s on 32 vCPUs (AMD EPYC).", "HISS single point with a search for lower states in our DFT code, 4 runs (285 to 286 atoms): 607 to 1,599 s each on 32 vCPUs (AMD EPYC, Intel Xeon).", "r²SCAN displacements of hydrogen in our DFT code, 3 runs (286 atoms): 346 to 968 s each on 16 vCPUs (Intel Xeon)."]}